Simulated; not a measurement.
{"formula": "Ca4ZnFe3Si8O24", "space_group": "P2", "property": "orbital make-up of the electronic states", "method": {"name": "r²SCAN+U (U = 2.5 eV on Fe), with Löwdin's projections of the states", "program": "our DFT code", "known_error": "In our tests on eleven compounds of Cr to Ni, VASP's U, which acts on other orbitals than our DFT code's, gave the d states 1 to 9 points more of the valence edge, in one made the lowest empty state another band's, and moved the d states' centre up by up to 0.4 eV and the anion's p down by up to 0.6 in the five where those were compared, while another choice of orbitals often changes a share by 10 to 60% of itself."}, "notes": ["Our DFT code projects the states on free atoms' orbitals, made orthogonal by Löwdin's method, and our own script averages over energy, so counts and shares are approximate.", "A shell's centre is the mean energy of the middle 80% of its filled states, over all its element's atoms, and its marks are the means around their 10% and 90% points. Its count includes its share of the bonds, so a formally empty shell has one too.", "What a shell has below the lowest energy that is counted, as in the 2s bands of N, O and F, is left out, so its count can be short.", "In our tests against measurement (in arXiv:1505.05245 and arXiv:2007.11150), r²SCAN put the d states of Zn and Cd 1.6 to 3.2 eV too high.", "Energies are from the valence-band top, and states are counted down to −12 eV, or −17 for Zn 3d. A shell may have gaps between its marks, so its centre is a mean and needn't be a level. Weight in a distant band can pull a mark far out, and the centre too.", "The U lowers the filled states of the shell that it acts on and raises the empty ones, so these figures depend on its size.", "The shares of the highest filled and the lowest empty state are means over any states that are degenerate with them. Those within 0.3 eV can differ, since a flatter band nearby can outweigh that state.", "The rest of the states lies in shells that aren't named, such as most elements' outer s, or in no orbital, as between the atoms. At the lowest empty state it is so large that the named shells are a poor description. Most metals' empty p shells aren't projected on, so their neighbours' counts and shares take in part of that weight.", "The empty d shell of Ca is projected on for the shares, and not for the counts.", "The d shell of Ca is wide enough to take in part of the neighbours' states, so its weight in the filled states can be too high.", "The remaining notes are on the crystal's structure and ground state.", "In our tests on oxides, the gap in r²SCAN with a U missed measured ones by 0.5 eV on average, and was about as often too wide as too narrow.", "r²SCAN+U can choose the wrong magnetic order, or give one to a crystal that really has none."], "caution": "The crystal's structure or ground state is in some doubt; see the notes after the results.", "structure": {"cell": {"a": 5.258, "b": 9.012, "c": 9.837, "beta": 104.99}, "sites": [["Ca", "1a", 0, 0, 0], ["Ca", "1b", 0, 0.4975, 0.5], ["Ca", "1c", 0.5, 0.5982, 0], ["Ca", "1d", 0.5, 0.0982, 0.5], ["Zn", "1a", 0, 0.3917, 0], ["Fe", "1b", 0, 0.8892, 0.5], ["Fe", "1c", 0.5, 0.2059, 0], ["Fe", "1d", 0.5, 0.7064, 0.5], ["Si", "2e", 0.0144, 0.7035, 0.2115], ["Si", "2e", 0.0182, 0.2064, 0.7127], ["Si", "2e", 0.4802, 0.3909, 0.2869], ["Si", "2e", 0.4855, 0.8892, 0.7884], ["O", "2e", 0.0729, 0.0522, 0.363], ["O", "2e", 0.0766, 0.5487, 0.8631], ["O", "2e", 0.0952, 0.706, 0.3802], ["O", "2e", 0.0971, 0.2095, 0.8813], ["O", "2e", 0.2425, 0.3185, 0.3505], ["O", "2e", 0.2472, 0.8153, 0.8505], ["O", "2e", 0.253, 0.7774, 0.1495], ["O", "2e", 0.2591, 0.2785, 0.6513], ["O", "2e", 0.3955, 0.3891, 0.1177], ["O", "2e", 0.4048, 0.889, 0.6197], ["O", "2e", 0.4253, 0.0434, 0.1359], ["O", "2e", 0.4268, 0.5447, 0.6375]], "relaxed_in": "r²SCAN+U (U = 2.5 eV on Fe)", "starting_structure": "a calculated one from the Materials Project"}, "values": {"filled_shells": {"Zn 3d": {"electrons_per_atom": 10.0, "centre_eV": -5.75, "lower_mark_eV": -7.1, "upper_mark_eV": -3.5}, "Fe 3d": {"electrons_per_atom": 6.2, "centre_eV": -3.39, "lower_mark_eV": -6.4, "upper_mark_eV": -0.4}, "Si 3p": {"electrons_per_atom": 0.9, "centre_eV": -6.84, "lower_mark_eV": -9.4, "upper_mark_eV": -3.9}, "O 2p": {"electrons_per_atom": 5.2, "centre_eV": -5.09, "lower_mark_eV": -8.3, "upper_mark_eV": -2.9}}, "shares_within_0.3_eV_of_the_valence_band_top_percent": {"Fe 3d": 91, "O 2p": 7, "the rest": 1}, "shares_within_0.3_eV_of_the_conduction_band_bottom_percent": {"Fe 3d": 87, "O 2p": 3, "Ca 3d": 2, "Si 3p": 1, "the rest": 7}, "shares_of_the_highest_filled_state_percent": {"Fe 3d": 92, "O 2p": 7, "the rest": 1}, "shares_of_the_lowest_empty_state_percent": {"Ca 3d": 3, "O 2p": 1, "the rest": 95}, "other_spins_edge_below_the_valence_band_top_eV": 0.11, "other_spins_edge_above_the_conduction_band_bottom_eV": 0.05, "top_and_bottom_have_opposite_spins": true}, "ground_state": {"method": "r²SCAN+U", "program": "our DFT code", "energy_above_hull_meV_per_atom": 3, "magnetic_order": "ferrimagnetic", "kind_of_order_is_decided_in_this_method": false}, "notes_on_the_results": {"notes": ["The remaining notes are on the crystal's structure and ground state.", "The magnetic order is undecided, since the lowest states are too close to rank with confidence.", "The electrons with a U may settle in several states, and this is the lowest that a search found in this cell."]}, "run_times": {"this_property": ["Our DFT code, r²SCAN+U single point with density of states, 2 runs (40 atoms, 45 k-points, 396-point k-mesh for the density of states, spin-polarised): 11 min each on 16 vCPUs (AMD EPYC).", "Of these, the runs added for the analysis of the shells (methods run: r²SCAN+U) used 2.9 vCPU-hours.", "Of these, the runs added for the analysis of the band edges (methods run: r²SCAN+U) used 2.9 vCPU-hours.", "A calculation may also rest on runs that weren't added for it."]}}